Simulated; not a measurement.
{"formula": "YCuAg2", "space_group": "Cmcm", "property": "optical response and colour of a metal", "method": {"name": "r²SCAN", "program": "dft", "known_error": "In our tests on 21 metals, its reflectance near 633 nm missed the measured one by 4 percentage points in the median, but by 19 to 28 in copper, TiN and AuAl₂, and in an earlier test by 38 in VN."}, "notes": ["The spectrum is that of independent particles, without local fields or spin–orbit coupling. The free electrons' damping isn't calculated, but taken as 0.1 eV. The transitions between bands are smeared by 0.1 eV, and their lifetimes, which would smooth peaks and dips, are left out.", "A reflectance is a flat surface's at normal incidence, and the colour is that of its mirror reflection in daylight. They and ε are means over polarisations. The film is free-standing and has that mean ε, and the sunlight is AM1.5G. The sphere is far smaller than the wavelength, and a value for a range is a mean over photon energy. The dip is the lowest clear local minimum from 390 to 750 nm, and its place is only rough.", "r²SCAN puts the filled d bands of Cu and Ag too high, so any transitions from them begin too low, in a true metal by some tenths of an eV.", "The lowest plasmon is taken as the first energy at which ε₁ rises through zero with an ε₂ under 2, or under 5 if that zero is sharp. The strongest peak of energy loss can lie far higher. Over 8 eV ε₁ often grazes zero, so the plasmon can be many eV wide, and another zero could have counted. Its energy hasn't been tested against measurement."], "values": {"unscreened_plasma_energy_of_free_electrons_eV": 4.75, "least_unscreened_plasma_energy_over_polarisations_eV": 3.29, "polarisation_of_plasmon_and_onset": "along c", "lowest_plasmon_eV": 10.19, "interband_onset_eV": null, "reflectance_percent": {"450 nm": 49, "550 nm": 52, "633 nm": 60, "650 nm": 61}, "permittivity_at_633_nm": {"ε1": -6.3, "ε2": 12}, "dip_in_reflectance": {"wavelength_nm": 410, "reflectance_percent": 45}, "interband_ε2": {"0.5 eV": 40, "0.75 eV": 32, "1 eV": 41, "1.25 eV": 29, "1.5 eV": 20, "2 eV": 12, "3 eV": 9.1, "5 eV": 5.0}, "plasmonic_quality_−ε1/ε2_at_633_nm": 0.51, "colour_CIELAB": {"L*": 78, "a*": 2, "b*": 5, "C*": 5}, "sunlight_absorbed_by_an_opaque_piece_percent": 37, "daylight_through_a_10_nm_film_percent": 34, "width_of_hyperbolic_range_eV": 0.0, "absorption_of_a_small_sphere_in_water_um2_per_um3": {"400 to 700 nm": 24, "700 to 1350 nm": 5.1}, "mean_interband_ε2_from_800_to_2500_nm": 32}, "structure": {"cell": {"a": 4.07, "b": 9.775, "c": 7.593}, "sites": [["Y", "4c", 0, 0.062, 0.25], ["Cu", "4c", 0, 0.771, 0.25], ["Ag", "8f", 0, 0.3585, 0.0564]], "relaxed_in": "r²SCAN", "starting_structure": "a calculated one from the Alexandria database"}, "ground_state": {"method": "r²SCAN", "program": "dft", "energy_above_hull_meV_per_atom": 31, "magnetic_order": "none"}, "notes_on_the_results": {"notes": ["The free electrons' plasma energy is 4.75 eV (5.0 along a, 3.3 along b and 5.6 along c). The plasmon is given for light polarised along c, where the crystal conducts best. That polarisation's ε₁ first rises through zero at 2.73 eV, but with an ε₂ of 7.0 that is too damped to count as a plasmon. The lowest zero that is sharp, or has little loss, is the plasmon at 10.19 eV.", "Up to 8 eV, the mean ε₂ of the transitions between bands has a local peak of 6.5 at 5.6 eV. For light polarised along c, the ε₂ of the transitions between bands is already over 1 at 0.3 eV, the lowest energy that is looked at, so no onset is given. A clear window, in which it stays under 1 just above the plasmon, is looked for only where the plasmon lies under 5 eV.", "At 633 nm, depending on the polarisation, it reflects 59% along a, 55% along b and 64% along c, a contrast of 9 points.", "The absorption of a small sphere of it in water has no strong, clear peak between 0.5 and 5 eV, but rises to 67 μm² per μm³ by 5 eV. The sphere's plasmon needs ε₁ near −3.5 and a small ε₂.", "From 4.26 eV to 5.62 eV, ε₁ is negative for one polarisation and positive for another, and that is the widest of several such stretches. But to count as hyperbolic it has to be larger in size than ε₂ in both, and no such range is 0.05 eV wide. Within that stretch it comes nearest at 4.84 eV, where ε is −0.29 + 5.0i along a, −0.97 + 4.4i along b and 1.0 + 4.6i along c."]}, "run_times": {"this_property": ["r²SCAN single point with independent-particle optics (8 atoms, 432 k-points, 216-point k-mesh for the optics, 125 bands, k·p interpolation between the k-points): 83 s on 4 vCPUs (AMD EPYC)."]}}